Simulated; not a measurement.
{"what": "The passage of one C atom through monolayer 1H-WSe₂ with one Se vacancy in the upper face.", "series": ["Non-metal atoms through monolayer 1H-WSe₂ with one Se vacancy in the upper face (the atom changes)", "C atoms through openings in monolayer 1H-WSe₂ (the opening changes)", "C atoms through sheets with one chalcogen vacancy in the upper face (the sheet changes)"], "method": "Plane-wave PAW DFT in VASP 6.6.1, with Gaussian smearing of 0.01 eV, and a correction of the energy for the cell's dipole. Structures, and every value that names no other method, are from r²SCAN+rVV10 on Γ alone, at its own lattice constant. Structures, paths and vibrations are on quicker settings (450 eV, coarser grids and softer datasets), and the values under energies are single points at 500 eV. At each minimum and top the next lower total moment was tried too. So was the next higher, if the free guest and the empty sheet have that much, if moments were opposed, or if the gap for turning a spin was under 1.2 eV. Where a low-lying state had two or more unpaired electrons on separate atoms, one start with those opposed was tried as well. The values of HSE06+D3(BJ), rev-vdW-DF2, RPBE+D3(0) are single points at those structures, from r²SCAN+rVV10's lowest spin state and any of another total within 0.4 eV, and not their own minima or saddles. D3 is added by the library dftd3, with no three-body term. Each value under energies includes the change that r²SCAN+rVV10 gave on a shifted 2×2 k-mesh. The periodic cell is neutral, with one guest, and the sheet free-standing, with no substrate or field. Spin is collinear, with no spin–orbit coupling. Energies are static, with no zero-point or thermal terms, except where they say so.", "search": "The learned potential PET-MAD-S 1.6 proposed the structures: it dropped the atom on up to ten spots of each face (or of one, where they're alike) and put it at 16 random places in the sheet, all within 2.5 Å of the defect's middle, and relaxed 12 ways through, of which 2 had their minima relaxed in DFT. The minima and tops given here were then relaxed in r²SCAN+rVV10, with every atom free and the cell fixed, by our own optimiser. A hop's images were roughly relaxed across it, each with a spring to its proposed place, and its saddle was then converged with no spring. A saddle's order was tested only in the guest's own vibrations. The atom was also dropped into the widest channel in r²SCAN+rVV10 itself, and straight over the potential's best landing if that lay within the sheet and no other drop had reached it. The path is the lowest over all those hops, which may be joined through copies by symmetry. Hops that looked far lower than the highest weren't climbed. No path was tried on which the atom stays behind in place of one of the sheet's, or carries one away, so a lower route may exist.", "lab_check": "This kind missed its only measured barrier: r²SCAN+rVV10 gives 4.2 eV for H through flat graphene, four times the 1.0 eV that one lab infers for it (Sun et al., arXiv:1912.09220), perhaps of another process. H's binding to graphene is within 3% of a value inferred from its lifetime on graphite, and Si's bond in graphene's vacancy within 4% of its imaged length. Six of seven observed sites or moments are right. The exception is H on h-BN, which is seen on B in a thin film, and here rests unbonded. Nothing is checked for the chalcogenides, or for a barrier at a defect.", "known_errors": "The search can miss a lower path or minimum. Two random cases that were searched again, harder and from another seed, gave the same within 1 meV, which is too few to say how often. The cell's size is still untested for atoms. The other functionals are at the main one's lattice constant, so part of their spread is strain. In graphene and h-BN, RPBE gains about 0.8 eV for each Å by which the sheet's bonds lengthen in all, which can be most of a low barrier, and rev-vdW-DF2 a third of that. ", "definitions": "A minimum counts if the guest has pulled none of the sheet's atoms from its place and lies within 3.3 Å of the defect's axis, or else only where no other was found. A landing is the lowest such one that an atom dropped from that side relaxed into, which can lie within the sheet, or any lower one on the paths at over 2.2 Å from the middle on that side, if the way from there has the same top. A barrier is the path's top over that landing, so it leaves out the energy to get away again afterwards. The binding energy is the free atom's and the empty sheet's, less that of the deepest minimum that counts, which needn't lie on the path. A height is over the sheet's middle plane, as that lies about the atom.", "empty_sheet": {"cell": "W27Se53", "lattice_constant_A": 3.304, "faces_are_alike": false, "widest_straight_channel_radius_to_the_nuclei_A": 1.82, "cell_moment_muB": 0, "gap_between_the_cells_levels_at_Γ_eV": {"r²SCAN+rVV10": 1.35, "HSE06+D3(BJ)": 1.74}, "about": "It was relaxed from the lowest form that an earlier search, in our DFT code, had found from starts near the plain cut. One whose atoms have hopped to other sites could be lower.", "largest_move_as_the_opening_relaxed_A": 0.2}, "free_atom_moment_muB": {"r²SCAN+rVV10": 2.0, "HSE06+D3(BJ)": 2.0, "rev-vdW-DF2": 2.0, "RPBE+D3(0)": 2.0}, "outcome": "In r²SCAN+rVV10 the top lies 2.4 eV under the free atom, so the barrier and any rate are only those of moving between two bound sites, and not of getting free.", "energies": {"barrier_from_above_eV": {"r²SCAN+rVV10": 5.09, "HSE06+D3(BJ)": 5.19, "rev-vdW-DF2": 4.9, "RPBE+D3(0)": 4.84}, "barrier_from_below_eV": {"r²SCAN+rVV10": 0.77, "HSE06+D3(BJ)": 0.74, "rev-vdW-DF2": 0.74, "RPBE+D3(0)": 0.82}, "binding_energy_eV": {"r²SCAN+rVV10": 7.48, "HSE06+D3(BJ)": 7.66, "rev-vdW-DF2": 7.6, "RPBE+D3(0)": 7.31}, "top_over_the_free_atom_eV": {"r²SCAN+rVV10": -2.39, "HSE06+D3(BJ)": -2.47, "rev-vdW-DF2": -2.7, "RPBE+D3(0)": -2.47}}, "agreement": {"barrier_from_above": "The 4 functionals span 0.35 eV (7% of r²SCAN+rVV10's value), and agree on the sign.", "binding_energy": "The 4 functionals span 0.35 eV (5% of r²SCAN+rVV10's value), and agree on the sign.", "top_over_the_free_atom": "The 4 functionals span 0.31 eV (13% of r²SCAN+rVV10's value), and agree on the sign."}, "the_guest's_vibrations_per_cm": {"about": "Harmonic, and negative where imaginary. The sheet is held still, so the top's lowest, which is taken as the one along the path, can be real. Those under about 100, or 200 for H, are within the noise.", "at_the_landing_from_above": [579, 633, 638], "at_the_top": [-97, 559, 929]}, "what_zero_point_energy_would_add_to_the_barrier_eV": -0.02, "rates": {"about": "Passages a second of an atom at the upper landing, by harmonic transition-state theory with no tunnelling: the prefactor times exp(−barrier/kT). The prefactor has only the guest's own vibrations and zero-point energy, with the sheet held still and soft or imaginary modes taken as at least 50 cm⁻¹, so it's rough, by a factor of ten or more. It leaves out getting away on the far side, and the atom's leaving, pairing or etching the sheet by easier ways.", "at_25_C": {"log10_of_the_prefactor_per_s": 13.1, "log10_of_the_rate_per_s": {"r²SCAN+rVV10": -72.9, "HSE06+D3(BJ)": -74.6, "rev-vdW-DF2": -69.7, "RPBE+D3(0)": -68.7}, "spread_in_decades": 5.9}, "at_400_C": {"log10_of_the_prefactor_per_s": 13.1, "log10_of_the_rate_per_s": {"r²SCAN+rVV10": -25.0, "HSE06+D3(BJ)": -25.7, "rev-vdW-DF2": -23.6, "RPBE+D3(0)": -23.1}, "spread_in_decades": 2.6}}, "landing_from_above": {"height_A": 0.79, "nearest_neighbours_A": {"W": [2.02, 2.03, 2.03]}, "moment_in_the_guest's_paw_sphere_muB": 0.0, "guest_bader_charge_e": -1.04, "largest_move_of_a_sheet_atom_A": 0.08, "cell_moment_muB": 0, "gap_between_the_cells_levels_at_Γ_eV": {"r²SCAN+rVV10": 0.9, "HSE06+D3(BJ)": 1.24}}, "landing_from_below": {"height_A": -1.42, "nearest_neighbours_A": {"Se": [1.94, 1.94, 2.02], "W": [2.0]}, "moment_in_the_guest's_paw_sphere_muB": 0.0, "guest_bader_charge_e": -0.73, "largest_move_of_a_sheet_atom_A": 0.73, "sheet_bonds_opened": ["Se–W from 2.52 to 3.26 Å", "Se–W from 2.52 to 3.26 Å"], "cell_moment_muB": 0, "gap_between_the_cells_levels_at_Γ_eV": {"r²SCAN+rVV10": 1.45, "HSE06+D3(BJ)": 1.92}}, "top_of_the_path": {"height_A": -1.45, "nearest_neighbours_A": {"Se": [1.89, 1.97], "W": [1.94]}, "moment_in_the_guest's_paw_sphere_muB": 0.0, "guest_bader_charge_e": -0.75, "largest_move_of_a_sheet_atom_A": 0.68, "sheet_bonds_opened": ["Se–W from 2.52 to 3.47 Å"], "cell_moment_muB": 0, "gap_between_the_cells_levels_at_Γ_eV": {"r²SCAN+rVV10": 0.69, "HSE06+D3(BJ)": 1.16}, "energy_of_deforming_the_sheet_alone_eV": 3.3}, "path": {"about": "From above to below, in r²SCAN+rVV10 on the quicker settings and the coarser mesh. Energies count from the landing from above, and the images' include the smearing's entropy. Images are only roughly relaxed, on springs, and can lie a few per cent over a saddle. Of two humps in a hop that mirror each other only one was climbed.", "steps": [{"minimum_eV": 0.0, "height_A": 0.79, "nearest_neighbours_A": {"W": [2.02, 2.03, 2.03]}}, {"hop": "climbed", "top_eV": 5.06, "images_height_A": [0.79, 0.51, 0.36, 0.3, 0.2, -0.02, -0.3, -0.32, -0.71, -1.05, -1.38, -1.45, -1.42], "images_eV": [0.0, 0.4, 2.02, 2.63, 2.86, 2.5, 3.42, 3.83, 3.8, 4.13, 4.79, 5.06, 4.29], "images_cell_moment_muB": [0.0, 0.0, 2.0, 2.0, 0.0, 0.0, 0.0, 0.0, 0.0, 0.0, 0.0, 0.0, 0.0], "its_dips_relaxed": [{"minimum_eV": 2.48, "height_A": -0.0, "nearest_neighbours_A": {"W": [2.03, 2.03, 2.07]}}]}, {"minimum_eV": 4.29, "height_A": -1.42, "nearest_neighbours_A": {"Se": [1.94, 1.94, 2.02], "W": [2.0]}}], "crosses_this_far_from_the_axis_A": 1.9, "higher_paths_tops_eV": [6.16]}, "structures": {"about": "Cartesian positions in Å, from r²SCAN+rVV10, of the guest and then of 24 of the sheet's atoms about its way.", "cell": [[14.869, 8.585, 0.0], [-14.869, 8.585, 0.0], [0.0, 0.0, 17.0]], "empty": ["W 3.27 -1.89 -0.04", "Se 4.91 -2.84 1.66", "W 1.53 0.89 -0.10", "Se 3.18 0.00 1.61", "Se 3.29 0.02 -1.70", "W 4.93 0.96 0.00", "W -1.53 0.89 -0.10", "Se 0.00 0.00 -1.87", "Se -1.59 2.75 1.61", "Se -1.66 2.84 -1.70", "W 0.00 3.77 -0.04", "Se 1.59 2.75 1.61", "Se 1.66 2.84 -1.70", "W 3.29 3.79 0.00", "Se 4.94 2.85 1.68", "Se 4.96 2.86 -1.65", "W -3.27 -1.89 -0.04", "Se -1.59 -2.76 1.61", "Se -1.62 -2.86 -1.70", "W 0.00 -1.77 -0.10", "Se 1.59 -2.76 1.61", "Se 1.62 -2.86 -1.70", "Se -3.18 0.00 1.61", "Se -3.29 0.02 -1.70"], "landing_from_above": ["C 0.00 0.00 0.74", "W 3.31 -1.91 -0.03", "Se 4.95 -2.85 1.67", "W 1.60 0.92 -0.09", "Se 3.24 -0.01 1.62", "Se 3.33 -0.01 -1.70", "W 4.95 0.94 0.00", "W -1.60 0.92 -0.09", "Se 0.00 0.00 -1.88", "Se -1.61 2.81 1.62", "Se -1.66 2.89 -1.69", "W 0.00 3.83 -0.03", "Se 1.61 2.81 1.62", "Se 1.66 2.89 -1.70", "W 3.29 3.81 0.00", "Se 4.93 2.85 1.67", "Se 4.95 2.86 -1.65", "W -3.31 -1.91 -0.02", "Se -1.62 -2.80 1.62", "Se -1.68 -2.88 -1.69", "W 0.00 -1.85 -0.09", "Se 1.62 -2.80 1.62", "Se 1.67 -2.88 -1.69", "Se -3.24 -0.01 1.62", "Se -3.33 -0.01 -1.69"], "landing_from_below": ["C 1.72 0.99 -1.46", "W 3.26 -1.89 -0.04", "Se 4.91 -2.84 1.65", "W 1.08 0.62 0.40", "Se 3.19 -0.02 1.68", "Se 3.36 0.02 -1.84", "W 4.94 0.99 0.00", "W -1.56 1.00 -0.08", "Se 0.01 0.01 -1.91", "Se -1.63 2.82 1.63", "Se -1.68 2.89 -1.71", "W -0.01 3.77 -0.04", "Se 1.58 2.77 1.68", "Se 1.70 2.90 -1.84", "W 3.33 3.78 0.00", "Se 4.95 2.86 1.68", "Se 5.00 2.88 -1.65", "W -3.25 -1.88 -0.01", "Se -1.56 -2.77 1.63", "Se -1.63 -2.86 -1.69", "W 0.09 -1.85 -0.08", "Se 1.63 -2.82 1.63", "Se 1.66 -2.90 -1.71", "Se -3.17 0.04 1.63", "Se -3.29 0.02 -1.69"], "top_of_the_path": ["C 1.74 0.67 -1.46", "W 3.28 -1.99 -0.10", "Se 4.90 -2.85 1.63", "W 1.01 1.10 0.28", "Se 3.06 0.00 1.48", "Se 3.42 -0.07 -1.93", "W 4.93 0.97 -0.01", "W -1.55 0.97 -0.09", "Se -0.01 -0.08 -1.96", "Se -1.62 2.79 1.68", "Se -1.67 2.91 -1.67", "W 0.00 3.83 0.04", "Se 1.65 2.94 1.82", "Se 1.69 2.85 -1.63", "W 3.34 3.81 0.05", "Se 4.97 2.83 1.69", "Se 4.98 2.88 -1.64", "W -3.24 -1.89 -0.05", "Se -1.54 -2.76 1.59", "Se -1.63 -2.89 -1.72", "W 0.07 -1.87 -0.16", "Se 1.62 -2.81 1.59", "Se 1.67 -2.95 -1.76", "Se -3.18 0.01 1.60", "Se -3.30 0.02 -1.72"]}, "run_times": ["r²SCAN+rVV10 relaxations of the perfect sheet's unit in VASP, at eight lattice constants (3 atoms): 619 s on 32 vCPUs (AMD EPYC).", "r²SCAN+rVV10 relaxation in VASP, with any trials of other spin states, 11 runs (80 to 81 atoms): 627 to 10,331 s each on 32 vCPUs (AMD EPYC, Intel Xeon).", "a search for resting places and paths, by the learned potential PET-MAD-S 1.6 (81 atoms): 711 s on 8 vCPUs (Intel Xeon).", "r²SCAN+rVV10 relaxation of one image across its path, in VASP, 19 runs (81 atoms): 1,696 to 10,367 s each on 16 vCPUs (AMD EPYC, Intel Xeon).", "r²SCAN+rVV10 search for a saddle in VASP, with the guest's vibrations and any trials of other spin states there, 2 runs (81 atoms): 2,749 to 7,131 s each on 32 vCPUs (AMD EPYC, Intel Xeon).", "single points in VASP, with any trials of other spin states, by r²SCAN+rVV10, rev-vdW-DF2, RPBE+D3(0), 4 runs (80 to 81 atoms): 4,958 to 7,060 s each on 16 vCPUs (AMD EPYC, Intel Xeon).", "single points in VASP, with any trials of other spin states, by r²SCAN+rVV10, HSE06+D3(BJ), 4 runs (80 to 81 atoms): 3,101 to 4,327 s each on 32 vCPUs (AMD EPYC, Intel Xeon).", "single points in VASP, with any trials of other spin states, by r²SCAN+rVV10 (80 atoms): 8,192 s on 16 vCPUs (AMD EPYC).", "the guest's vibrations by finite differences, in r²SCAN+rVV10, in VASP (81 atoms): 2,168 s on 16 vCPUs (AMD EPYC).", "single points in VASP, with any trials of other spin states, by r²SCAN+rVV10, rev-vdW-DF2, RPBE+D3(0) (1 atoms): 802 s on 8 vCPUs (AMD EPYC).", "single points in VASP, with any trials of other spin states, by r²SCAN+rVV10, HSE06+D3(BJ) (1 atoms): 717 s on 8 vCPUs (AMD EPYC).", "single points in VASP, with any trials of other spin states, by r²SCAN+rVV10 (1 atoms): 150 s on 8 vCPUs (AMD EPYC)."]}